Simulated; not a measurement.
{"formula": "Na2MgGeSe4", "space_group": "I-42m", "property": "spin–orbit splittings at the band edges", "method": {"name": "r²SCAN with spin–orbit coupling", "program": "dft", "known_error": "In our tests on 11 semiconductors with no atom heavier than tellurium, r²SCAN's split-off energies were typically 5% under the measured ones (in Carrier and Wei, arXiv:cond-mat/0403409), while its gaps are usually too narrow, and its spin splittings have had only one test against measurement (Sakano et al., arXiv:1205.3005)."}, "notes": ["The bands, and so the gap, were made self-consistent with spin–orbit coupling, with no atom moved.", "Coordinates of k are in the reciprocal axes of the conventional cell.", "The remaining notes are on the crystal's structure and ground state.", "The gap in r²SCAN is typically 20 to 30% too narrow, by our tests."], "structure": {"cell": {"a": 7.603, "c": 6.588}, "sites": [["Na", "4c", 0, 0.5, 0], ["Mg", "2a", 0, 0, 0], ["Ge", "2b", 0, 0, 0.5], ["Se", "8i", 0.1735, 0.1735, 0.2775]], "relaxed_in": "r²SCAN", "starting_structure": "a calculated one from the Alexandria database"}, "values": {"r²SCAN_gap_without_the_coupling_eV": 1.98, "r²SCAN_gap_with_the_coupling_eV": 1.97, "valence_top_at": "zone-boundary point k = (1, 0, 0)", "conduction_bottom_at": "zone-boundary point k = (1, 0, 0)", "valence_split_off_energy_eV": 0.22, "valence_spin_splitting_meV": 0, "valence_spin_splitting_coefficient_α_eV_Å": "under 0.05", "conduction_spin_splitting_meV": 0, "conduction_spin_splitting_coefficient_α_eV_Å": "under 0.05"}, "ground_state": {"method": "r²SCAN", "program": "dft", "energy_above_hull_meV_per_atom": 19, "magnetic_order": "none"}, "notes_on_the_results": {"notes": ["Without the coupling, the valence edge at the zone-boundary point k = (1, 0, 0) has three levels within 273 meV. With it, the second pair of levels there lies 208 meV lower than the first, and the third 395 meV lower. That fits one threefold level which the crystal field has split, with a split-off energy of 224 meV, though the levels' orbitals weren't examined.", "Without the coupling, the conduction edge isn't a threefold level that lies clear of the other bands, so it gets no split-off energy.", "Spins at the valence edge: the band's two branches lie within 1 meV of each other. Near the zone-boundary point k = (1, 0, 0) they have no splitting that is linear in k, or one with a coefficient under 0.05 eV Å. The fit gives about 0.032, which is too small to be resolved here.", "Spins at the conduction edge: the band's two branches lie within 1 meV of each other. Near the zone-boundary point k = (1, 0, 0) they have no splitting that is linear in k, or one with a coefficient under 0.05 eV Å. The fit gives about 0.018, which is too small to be resolved here."]}, "run_times": {"this_property": ["r²SCAN+SOC single point with band energies (8 atoms, 45 k-points, with a search for the band edges over many further k-points): 39 s on 16 vCPUs (AMD EPYC)."]}}